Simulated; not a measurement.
{"formula": "ScCu2Al2", "space_group": "I4/mmm", "property": "optical response and colour of a metal", "method": {"name": "r²SCAN", "program": "dft", "known_error": "In our tests on 21 metals, its reflectance near 633 nm missed the measured one by 4 percentage points in the median, but by 19 to 28 in copper, TiN and AuAl₂, and in an earlier test by 38 in VN."}, "notes": ["The spectrum is that of independent particles, without local fields or spin–orbit coupling. The free electrons' damping isn't calculated, but taken as 0.1 eV. The transitions between bands are smeared by 0.1 eV, and their lifetimes, which would smooth peaks and dips, are left out.", "A reflectance is a flat surface's at normal incidence, and the colour is that of its mirror reflection in daylight. They and ε are means over polarisations. The film is free-standing and has that mean ε, and the sunlight is AM1.5G. The sphere is far smaller than the wavelength, and a value for a range is a mean over photon energy. The dip is the lowest clear local minimum from 390 to 750 nm, and its place is only rough.", "r²SCAN puts the filled d bands of Cu too high, so any transitions from them begin too low, in a true metal by some tenths of an eV.", "The lowest plasmon is taken as the first energy at which ε₁ rises through zero with an ε₂ under 2, or under 5 if that zero is sharp. The strongest peak of energy loss can lie far higher. Over 8 eV ε₁ often grazes zero, so the plasmon can be many eV wide, and another zero could have counted. Its energy hasn't been tested against measurement."], "structure": {"cell": {"a": 3.927, "c": 10.318}, "sites": [["Sc", "2a", 0, 0, 0], ["Cu", "4e", 0, 0, 0.3888], ["Al", "4d", 0, 0.5, 0.25]], "relaxed_in": "r²SCAN", "starting_structure": "a calculated one from the Alexandria database"}, "values": {"unscreened_plasma_energy_of_free_electrons_eV": 6.31, "least_unscreened_plasma_energy_over_polarisations_eV": 5.95, "polarisation_of_plasmon_and_onset": "none, as they are those of the mean ε", "lowest_plasmon_eV": 14.19, "interband_onset_eV": null, "reflectance_percent": {"450 nm": 49, "550 nm": 53, "633 nm": 57, "650 nm": 56}, "permittivity_at_633_nm": {"ε1": -4.0, "ε2": 18}, "dip_in_reflectance": {"wavelength_nm": 470, "reflectance_percent": 49}, "interband_ε2": {"0.5 eV": 32, "0.75 eV": 39, "1 eV": 28, "1.25 eV": 20, "1.5 eV": 12, "2 eV": 17, "3 eV": 15, "5 eV": 8.3}, "plasmonic_quality_−ε1/ε2_at_633_nm": 0.23, "colour_CIELAB": {"L*": 78, "a*": 2, "b*": 4, "C*": 5}, "sunlight_absorbed_by_an_opaque_piece_percent": 35, "daylight_through_a_10_nm_film_percent": 29, "width_of_hyperbolic_range_eV": 0.0, "absorption_of_a_small_sphere_in_water_um2_per_um3": {"400 to 700 nm": 18, "700 to 1350 nm": 6.0}, "mean_interband_ε2_from_800_to_2500_nm": 27}, "ground_state": {"method": "r²SCAN", "program": "dft", "energy_above_hull_meV_per_atom": 91, "magnetic_order": "none"}, "notes_on_the_results": {"notes": ["The free electrons' plasma energy is 6.31 eV (6.5 across c and 6.0 along c). With the transitions between bands, the lowest plasmon lies at 14.19 eV, where the mean ε₁ rises through zero and ε₂, with the free electrons' part, is 0.58.", "Up to 8 eV, the mean ε₂ of the transitions between bands has a local peak of 17 at 2.0 eV. It is already over 1 at 0.3 eV, the lowest energy that is looked at, so no onset is given. A clear window, in which it stays under 1 just above the plasmon, is looked for only where the plasmon lies under 5 eV.", "At 633 nm, depending on the polarisation, it reflects 58% across c and 56% along c, a contrast of 2 points.", "The absorption of a small sphere of it in water has no strong, clear peak between 0.5 and 5 eV, but rises to 62 μm² per μm³ by 5 eV. The sphere's plasmon needs ε₁ near −3.5 and a small ε₂.", "From 2.67 eV to 2.89 eV, ε₁ is negative for one polarisation and positive for another, and that is the widest of several such stretches. But to count as hyperbolic it has to be larger in size than ε₂ in both, and no such range is 0.05 eV wide. Within that stretch it comes nearest at 2.80 eV, where ε is −1.4 + 13i across c and 0.93 + 17i along c."]}, "run_times": {"this_property": ["r²SCAN single point with independent-particle optics (5 atoms, 864 k-points, 59 bands, k·p interpolation between the k-points): 41 s on 4 vCPUs (AMD EPYC)."]}}